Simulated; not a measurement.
{"material": "amorphous Si₅₅Ge₄₅ oxide", "family": "silicate glasses and oxynitrides", "design": {"base": "Si", "second": "Ge", "second_percent": 45, "third": null, "third_percent": 0, "fourth": null, "fourth_percent": 0, "nitrogen": 0}, "nominal_atomic_percent": {"Ge": 15.0, "O": 66.67, "Si": 18.33}, "method": "One cell of this glass, which learned potentials quenched from the melt and DFT then relaxed. One cell's values scatter about the glass's. Springs kept the hot anions from pairing. So fast a quench leaves more disorder than a real glass has, and the composition may really crystallise or unmix. VASP then calculated the cells in r²SCAN+rVV10 at one k-point, without spin. A cell counts as relaxed if no force is over 0.15 eV/Å. A learned potential proposes how the ions follow a strain or a field, and directions in which it slides are pinned. That can leave one cell's modulus a fifth too high. The moduli are Voigt's averages, an upper bound. Neighbours are counted within 1.32 times the cation's usual distance to its three nearest anions, and their means are over the cations. The mean bond length averages each kind of bond's median. The formation energy is from the elements' crystals and molecules, whose runs had their own cutoff and k-meshes, with no correction. The electrons' responses are plain r²SCAN's. The spectrum is of independent electrons on a finer mesh, with the empty bands raised by HSE06's shift. Tauc's line is fitted where α is 30,000 to 200,000 per cm, and no gap is given where it ends well below the cells' lowest transitions. The index is at 633 nm, from ε∞ in a finite field, with that spectrum's dispersion.", "check_against_measurements": {"summary": "Against measurements on dense films and bulk glasses of oxides and oxynitrides, this method's mean error, and its root-mean-square error in a change, were: density 1% low and 5% (45 cases); Young's modulus 18% low and 21% (29 cases); index 1% high and 3% (34 cases); dielectric constant κ 3% low and 37% (76 cases); Tauc gap 13% low and 23% (31 cases, and 1 with no value). Over amorphous materials of all sorts, they were 1% high and 2% for 50 bond lengths, and 1% high and 13% for 53 coordination numbers. No formation energy or thermal conductivity was compared.", "properties": {"density": {"bar": "met", "least_change_taken_as_resolved": "12%"}, "Young's modulus": {"bar": "missed, with an error in a change of 21% (23% among films), against a bar of 11% and 64% for predicting no change", "least_change_taken_as_resolved": "26%"}, "refractive index": {"bar": "missed, with an error in a change of 4.1% among films, against a bar of 3.5% and 19% for predicting no change", "least_change_taken_as_resolved": "7%"}, "dielectric constant κ": {"bar": "missed, with an error in a change of 37% (45% among films), against a bar of 15% and 90% for predicting no change", "least_change_taken_as_resolved": "57%"}, "Tauc gap": {"bar": "missed, with an error in a change of 23%, against a bar of 9% and 39% for predicting no change", "least_change_taken_as_resolved": "26%"}, "mean bond length": {"bar": "missed, with an error in a change of 2.7% among films, against a bar of 2% and 22% for predicting no change", "least_change_taken_as_resolved": "4%"}, "mean coordination number": {"bar": "missed, with an error in a change of 13% (15% among films), against a bar of 10% and 69% for predicting no change", "least_change_taken_as_resolved": "17%"}}}, "atoms_in_the_cell": {"Ge": 15, "O": 66, "Si": 18}, "density_g_per_cm3": 2.86, "youngs_modulus_gpa": 58.885, "mean_coordination": 4.0, "mean_bond_length_angstrom": 1.675, "formation_energy_ev_per_atom": -2.419, "static_dielectric_constant": 4.364, "refractive_index": 1.526, "tauc_gap_ev": 6.005, "bulk_modulus_gpa": 37.995, "shear_modulus_gpa": 23.711, "electronic_dielectric_constant": 2.297, "hse06_gap_between_levels_at_gamma_ev": 6.085, "failures": [], "structure_from_the_learned_potential": {"cubic_cell_side_angstrom": 11.605, "positions_angstrom": {"Ge": [[3.134, 0.387, 0.881], [8.673, 4.312, 9.175], [10.785, 6.791, 3.182], [1.913, 3.403, 3.683], [3.661, 6.234, 6.675], [1.094, 2.085, 8.095], [5.567, 4.651, 10.259], [3.963, 7.266, 9.762], [5.373, 2.54, 0.864], [4.871, 3.213, 3.971], [3.48, 10.245, 9.654], [5.717, 10.268, 1.09], [10.699, 8.805, 7.268], [5.496, 6.188, 4.113], [10.339, 11.465, 11.088]], "O": [[9.078, 9.331, 6.86], [0.575, 8.265, 0.005], [4.339, 4.674, 7.02], [10.491, 8.063, 2.046], [7.358, 2.541, 6.252], [9.559, 8.06, 11.157], [6.39, 9.254, 7.199], [9.78, 2.596, 5.252], [11.02, 1.425, 11.426], [4.147, 3.909, 9.551], [8.419, 4.831, 5.278], [5.491, 8.612, 1.474], [2.012, 6.092, 6.117], [7.26, 11.07, 1.497], [5.143, 2.297, 7.756], [11.438, 7.63, 6.243], [2.177, 8.598, 5.502], [6.94, 4.206, 9.28], [0.12, 10.207, 7.274], [3.41, 4.24, 3.933], [0.107, 1.756, 6.717], [4.3, 8.87, 10.339], [4.973, 2.002, 5.193], [9.21, 3.89, 7.57], [4.561, 6.542, 2.69], [0.624, 3.546, 4.843], [3.827, 8.968, 3.495], [11.09, 10.821, 9.666], [1.931, 9.642, 9.073], [2.891, 7.995, 1.232], [4.472, 10.83, 8.353], [2.882, 11.282, 10.927], [2.18, 10.871, 4.307], [0.167, 1.041, 4.112], [5.944, 4.526, 4.32], [6.194, 0.182, 6.634], [4.285, 10.146, 5.809], [5.383, 6.375, 10.229], [8.008, 8.073, 8.937], [6.012, 10.859, 11.022], [8.632, 0.098, 10.788], [2.493, 6.724, 10.526], [3.748, 7.311, 8.039], [0.261, 2.932, 9.355], [2.613, 1.793, 3.753], [1.569, 0.496, 8.583], [4.697, 6.94, 5.475], [5.542, 2.424, 2.577], [7.868, 7.076, 6.508], [1.238, 5.962, 1.052], [1.221, 3.584, 2.111], [9.363, 3.103, 10.218], [6.722, 1.731, 0.083], [11.323, 4.037, 0.061], [5.586, 4.185, 0.33], [9.26, 5.857, 9.72], [10.635, 7.949, 8.792], [10.559, 10.264, 0.71], [10.722, 5.24, 2.371], [2.516, 2.955, 7.669], [1.678, 0.278, 1.874], [9.608, 6.989, 4.42], [0.77, 6.945, 3.914], [3.74, 1.995, 0.513], [4.363, 11.135, 1.792], [7.09, 6.872, 4.016]], "Si": [[1.804, 7.254, 0.288], [5.32, 10.472, 7.013], [11.349, 2.209, 5.212], [0.765, 10.7, 8.679], [1.618, 0.531, 3.501], [9.344, 7.474, 9.657], [5.957, 1.768, 6.457], [8.248, 6.421, 5.062], [0.306, 4.701, 1.391], [4.02, 3.426, 8.007], [10.901, 2.858, 10.658], [4.155, 8.036, 2.228], [7.255, 0.2, 0.0], [10.7, 8.645, 0.56], [3.146, 9.66, 4.779], [8.674, 3.463, 6.09], [7.783, 8.459, 7.365], [1.189, 7.329, 5.443]]}}, "structure_relaxed_by_dft": {"cubic_cell_side_angstrom": 11.545, "positions_angstrom": {"Ge": [[3.091, 0.396, 0.864], [8.634, 4.288, 9.119], [10.742, 6.766, 3.197], [1.898, 3.415, 3.674], [3.706, 6.18, 6.648], [1.122, 2.087, 8.052], [5.552, 4.659, 10.255], [3.957, 7.246, 9.719], [5.337, 2.534, 0.876], [4.838, 3.163, 3.975], [3.44, 10.212, 9.593], [5.68, 10.207, 1.038], [10.641, 8.718, 7.233], [5.474, 6.132, 4.047], [10.275, 11.418, 11.004]], "O": [[9.019, 9.234, 6.82], [0.567, 8.272, 11.498], [4.421, 4.635, 7.004], [10.527, 8.065, 2.074], [7.301, 2.556, 6.228], [9.487, 8.004, 11.152], [6.337, 9.176, 7.182], [9.704, 2.566, 5.209], [10.969, 1.42, 11.39], [4.124, 3.925, 9.541], [8.393, 4.809, 5.185], [5.475, 8.551, 1.443], [2.047, 6.002, 6.123], [7.221, 11.014, 1.437], [5.149, 2.253, 7.8], [11.399, 7.503, 6.269], [2.176, 8.522, 5.494], [6.902, 4.204, 9.246], [0.102, 10.138, 7.191], [3.401, 4.232, 3.959], [0.085, 1.786, 6.706], [4.266, 8.853, 10.309], [4.905, 1.993, 5.239], [9.165, 3.921, 7.501], [4.525, 6.476, 2.627], [0.6, 3.55, 4.824], [3.806, 8.896, 3.466], [11.026, 10.791, 9.576], [1.909, 9.565, 9.0], [2.867, 7.971, 1.193], [4.43, 10.793, 8.293], [2.807, 11.257, 10.843], [2.165, 10.802, 4.284], [0.16, 1.035, 4.106], [5.943, 4.474, 4.251], [6.196, 0.164, 6.611], [4.277, 10.09, 5.759], [5.382, 6.386, 10.234], [7.949, 8.0, 8.918], [5.941, 10.838, 10.911], [8.573, 0.108, 10.671], [2.472, 6.682, 10.444], [3.796, 7.292, 7.988], [0.322, 2.918, 9.342], [2.6, 1.797, 3.729], [1.591, 0.475, 8.478], [4.693, 6.895, 5.416], [5.486, 2.335, 2.589], [7.788, 6.993, 6.484], [1.171, 5.979, 1.036], [1.226, 3.6, 2.091], [9.323, 3.039, 10.115], [6.682, 1.755, 0.059], [11.216, 4.034, 0.069], [5.561, 4.198, 0.392], [9.239, 5.808, 9.707], [10.58, 7.922, 8.79], [10.481, 10.237, 0.704], [10.63, 5.218, 2.382], [2.54, 2.964, 7.623], [1.639, 0.278, 1.862], [9.561, 7.025, 4.424], [0.792, 6.839, 3.928], [3.696, 2.01, 0.502], [4.322, 11.063, 1.75], [7.058, 6.848, 3.957]], "Si": [[1.774, 7.239, 0.252], [5.296, 10.407, 6.974], [11.273, 2.205, 5.19], [0.759, 10.635, 8.59], [1.604, 0.526, 3.488], [9.292, 7.426, 9.648], [5.931, 1.748, 6.469], [8.202, 6.401, 5.02], [0.273, 4.699, 1.388], [4.042, 3.409, 8.003], [10.853, 2.842, 10.605], [4.129, 7.982, 2.187], [7.199, 0.22, 11.495], [10.649, 8.624, 0.57], [3.13, 9.587, 4.751], [8.62, 3.463, 6.034], [7.722, 8.376, 7.344], [1.212, 7.232, 5.456]]}}, "run_times": ["melt and quench on the learned potential PET-MAD-S 1.6 (with VASP's single points, to correct its pressure), 6 runs (99 to 102 atoms): 4,145 to 9,269 s each on 4 vCPUs (AMD EPYC, Intel Xeon).", "r²SCAN+rVV10 relaxation in VASP, 6 runs (99 to 102 atoms): 700 to 1,730 s each on 16 vCPUs (AMD EPYC, Intel Xeon).", "r²SCAN response to a field in VASP, 4 runs (99 to 102 atoms): 1,084 to 2,970 s each on 16 vCPUs (AMD EPYC, Intel Xeon).", "r²SCAN+rVV10 force constants in VASP, 4 runs (99 to 102 atoms): 1,017 to 1,683 s each on 16 vCPUs (AMD EPYC, Intel Xeon).", "r²SCAN+rVV10 elastic constants in VASP, 6 runs (99 to 102 atoms): 1,732 to 3,331 s each on 16 vCPUs (AMD EPYC, Intel Xeon).", "HSE06 levels in VASP, 4 runs (99 to 102 atoms): 198 to 269 s each on 16 vCPUs (AMD EPYC, Intel Xeon).", "r²SCAN optical spectrum in VASP, 4 runs (99 to 102 atoms): 533 to 1,313 s each on 16 vCPUs (AMD EPYC, Intel Xeon).", "r²SCAN response to a field in VASP (again, by damped steps, as the Born charges had missed their sum rule), 2 runs (99 atoms): 1,454 to 3,279 s each on 16 vCPUs (AMD EPYC, Intel Xeon)."]}